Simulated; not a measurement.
{"formula": "Na3Tl3CdCl8", "space_group": "R-3m", "property": "relaxed structure and formation energy", "method": {"name": "r²SCAN+rVV10", "program": "our DFT code"}, "notes": ["A learned potential took the relaxation's first steps, and DFT finished it. No distortion of lower symmetry was looked for, except any that an order of spins or orbitals brings, so the crystal may be unstable against one.", "The values with spin–orbit coupling rest on a further run, with no atom moved. All the others leave it out. In our tests on six compounds, our DFT code and VASP differed by 0.01 eV per atom on average in the coupling's effect on the formation energy.", "The hull is built from a list of measured and predicted phases of these elements, in the same method. Most of those were relaxed by a learned potential and then loosely by DFT, which in a few left the potential's cell as it was.", "Without spin–orbit coupling, which lowers free atoms of Tl, Pb, Bi and Po, the cohesive energy is too high.", "A label such as Cl1 counts that element's sites, in the structure's order.", "The formation energy is relative to bcc Na, hcp Tl, hcp Cd and Cl₂ molecules.", "Our list of phases has no other structure of this formula, so none was compared.", "Without spin–orbit coupling, the gap in r²SCAN+rVV10 of a halide of Tl or Pb is typically about 10% too narrow.", "With spin–orbit coupling a gap in r²SCAN+rVV10 is usually too narrow, so it needn't be nearer the real one than the gap without."], "values": {"formation_energy_eV_per_atom": -1.605, "energy_above_hull_meV_per_atom": 37, "cohesive_energy_eV_per_atom": 3.09, "band_gap_eV": 3.26, "gap_is_direct": false, "least_direct_gap_eV": 3.7, "density_g_per_cm3": 4.34, "volume_Å3_per_atom": 27.53, "magnetic_order": "none", "formation_energy_with_spin_orbit_eV_per_atom": -1.569, "band_gap_with_spin_orbit_eV": 3.09, "least_direct_gap_with_spin_orbit_eV": 3.49, "dimensions_of_bonding": 3, "is_polar": false, "nearest_neighbours_Å": {"Cd–Cl": 2.65, "Na–Cl": 2.78, "Tl–Cl": 3.17}, "neighbours": {"Na": "6 Cl (2 at 2.78 and 4 at 2.80 Å) [NaCl₆ octahedron, angles 82 to 98°]", "Tl": "6 Cl at 3.17 Å [TlCl₆ octahedron, angles 74 to 106°]", "Cd": "6 Cl at 2.65 Å [CdCl₆ octahedron]", "Cl1": "3 Na at 2.78 Å and 3 Tl at 3.17 Å", "Cl2": "1 Cd at 2.65 Å, 2 Na at 2.80 Å and 2 Tl at 3.17 Å"}, "lowest_mixture_of_other_formulas": [{"formula": "NaCl", "space_group": "Fm-3m", "share_of_atoms": 0.4, "formation_energy_eV_per_atom": -2.147, "structure_is_from": "the Materials Project"}, {"formula": "TlCdCl3", "space_group": "Pnma", "share_of_atoms": 0.333, "formation_energy_eV_per_atom": -1.38, "structure_is_from": "the Materials Project"}, {"formula": "TlCl", "space_group": "Pm-3m", "share_of_atoms": 0.267, "formation_energy_eV_per_atom": -1.214, "structure_is_from": "the Materials Project"}], "energy_above_that_mixture_meV_per_atom": 37}, "structure": {"cell": {"a": 8.033, "c": 22.168}, "sites": [["Na", "9d", 0.5, 0, 0.5], ["Tl", "9e", 0.5, 0, 0], ["Cd", "3b", 0, 0, 0.5], ["Cl", "6c", 0, 0, 0.2361], ["Cl", "18h", 0.1584, 0.8416, 0.5667]], "relaxed_in": "r²SCAN+rVV10", "before_relaxation": {"source": "a calculated one from the Alexandria database", "space_group": "R-3m", "cell": {"a": 8.298, "c": 22.304}, "sites": [["Na", "9d", 0.5, 0, 0.5], ["Tl", "9e", 0.5, 0, 0], ["Cd", "3b", 0, 0, 0.5], ["Cl", "6c", 0, 0, 0.2367], ["Cl", "18h", 0.1563, 0.8437, 0.5666]]}}, "notes_on_the_results": {"notes": ["Through its 6 Cl, Na shares edges with 4 Na, 4 Tl and 2 Cd, and corners with 6 Tl. Through its 6 Cl, Tl shares edges with 4 Na, 4 Tl and 2 Cd, and corners with 6 Na. Through its 6 Cl, Cd shares edges with 6 Na and 6 Tl.", "No moments survive from a start with parallel spins.", "The band gap is indirect, from the zone-boundary point k = (0, 0, 1.5) to Γ. The least direct gap lies at the zone-boundary point k = (0, 0, 1.5). Here k is in the reciprocal axes of the conventional cell."], "on_the_method": {"known_error": "On compounds with a large volume per atom in our tests, it missed measured formation enthalpies by 0.06 eV per atom and volumes by 1.7% on average. Its competing phases and elements may have used any of our builds. Put on one zero, their energies agreed within 0.13 meV per atom in nine of ten, but about one magnetic run in fifty ended in another state."}}, "run_times": {"relaxation_and_ground_state": ["The learned potential PET-MAD, first guess at the structure, which DFT may not use (15 atoms): 15 s on 4 vCPUs (Intel Xeon).", "Our DFT code, r²SCAN+rVV10 single point, 2 runs (15 atoms): 10 s (16 k-points) and 11 s (25 k-points, spin-polarised) on 4 vCPUs (Intel Xeon).", "Our DFT code, r²SCAN+rVV10 relaxation, 2 runs (15 atoms): 8 s (25 k-points, 6 steps) and 9 s (100 k-points, 2 steps) on 16 vCPUs (Intel Xeon).", "Our DFT code, r²SCAN+rVV10 single point with band energies, 2 runs (15 atoms, 25 k-points): 7 s (bands at 35 k-points) and 7 s (bands at 24 k-points) on 16 vCPUs (Intel Xeon).", "Our DFT code, r²SCAN+rVV10+SOC single point with band energies, 2 runs (15 atoms, 16 k-points): 9 s (bands at 10 k-points) and 15 s (with a search for the band edges over many further k-points) on 16 vCPUs (Intel Xeon).", "Together these used 17 vCPU-minutes."]}}